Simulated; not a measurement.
{"formula": "SrCa2Cu2Ge2", "space_group": "R-3m", "property": "band gap", "method": {"name": "HSE06, without phonons or spin–orbit coupling", "program": "dft", "known_error": "In our tests HSE06 closed several narrow gaps, of up to 0.3 eV, and an optical one of 0.75 eV. A zero can also be false where the real crystal has a lower symmetry."}, "structure": {"cell": {"a": 4.431, "c": 29.014}, "sites": [["Sr", "3a", 0, 0, 0], ["Ca", "6c", 0, 0, 0.1254], ["Cu", "6c", 0, 0, 0.4083], ["Ge", "6c", 0, 0, 0.2559]], "relaxed_in": "r²SCAN", "starting_structure": "a calculated one from the Alexandria database"}, "values": {"band_gap_eV": 0.0}, "ground_state": {"method": "r²SCAN", "program": "dft", "energy_above_hull_meV_per_atom": 60, "band_gap_eV": 0.0, "magnetic_order": "none"}, "run_times": {"this_property": ["HSE06 single point with band energies (7 atoms, 100 k-points, bands at 3 k-points): 23 s on 16 vCPUs (AMD EPYC)."]}}